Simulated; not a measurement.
{"formula": "Rb2KCu2Cl7", "space_group": "I4/mmm", "property": "magnetic ordering temperature, exchange couplings and magnons", "method": {"name": "r²SCAN linear response, with a classical Monte Carlo", "program": "The DFT code and UppASD 6.0.2"}, "notes": ["These values belong to the calculated collinear order, which may well not be the real one, and another order would have others.", "The spins are turned slightly, with all the electrons free to relax, and the energy is mapped on E = −Σ J e·e over pairs of unit vectors, so a positive J favours parallel spins.", "The response leaves out the U with which the crystal was relaxed.", "The model leaves out anisotropy, which can hold a collinear order against a small gain.", "The Curie–Weiss temperature is much rougher than an ordering temperature, and can have the wrong sign where couplings compete.", "A coupling's neighbours are the number of such pairs that an atom of its first site has, on average.", "The remaining notes are on the crystal's structure and ground state.", "r²SCAN+U+rVV10 can choose the wrong magnetic order, or give one to a crystal that really has none."], "caution": "Some of these results are doubtful; see the notes after them.", "structure": {"cell": {"a": 4.902, "c": 24.744}, "sites": [["Rb", "4e", 0, 0, 0.1792], ["K", "2a", 0, 0, 0], ["Cu", "4e", 0, 0, 0.4049], ["Cl", "2b", 0, 0, 0.5], ["Cl", "4e", 0, 0, 0.311], ["Cl", "8g", 0, 0.5, 0.0908]], "relaxed_in": "r²SCAN+U+rVV10 (U = 3 eV on Cu)", "starting_structure": "a calculated one from the Alexandria database"}, "values": {"neel_temperature_K": null, "mean_field_temperature_K": null, "curie_weiss_temperature_K": -106, "model_keeps_the_order": false, "magnon_bandwidth_meV": null, "mean_spins_with_what_they_induce_μB": {"Cu": 0.67}, "chief_couplings": [{"pair": "Cu–Cu", "distance_Å": 4.71, "neighbours": 1, "spins": "opposed", "J_meV": -20.9}, {"pair": "Cu–Cu", "distance_Å": 4.9, "neighbours": 4, "spins": "parallel", "J_meV": 7.4}, {"pair": "Cu–Cu", "distance_Å": 6.79, "neighbours": 4, "spins": "opposed", "J_meV": -4.6}, {"pair": "Cu–Cu", "distance_Å": 9.8, "neighbours": 4, "spins": "parallel", "J_meV": -3.2}, {"pair": "Cu–Cu", "distance_Å": 10.87, "neighbours": 4, "spins": "opposed", "J_meV": 0.7}, {"pair": "Cu–Cu", "distance_Å": 10.9, "neighbours": 8, "spins": "opposed", "J_meV": -0.01}, {"pair": "Cu–Cu", "distance_Å": 10.96, "neighbours": 8, "spins": "parallel", "J_meV": -1.2}, {"pair": "Cu–Cu", "distance_Å": 19.61, "neighbours": 4, "spins": "parallel", "J_meV": 1.1}]}, "ground_state": {"method": "r²SCAN+U+rVV10", "program": "dft", "energy_above_hull_meV_per_atom": 37, "magnetic_order": "antiferromagnetic"}, "notes_on_the_results": {"notes": ["An oxide or a halide without a gap is often a false metal, whose couplings can be far from the real crystal's.", "In this calculation it is a metal.", "All of one atom's couplings add up to: Cu +49.1 meV. In such a sum each counts as positive where it favours this order. The model fades them out between 12 and 24 Å, and each sum is of the faded ones, though the chief couplings are given whole. In the model, parallel spins lie 38 meV per spin above this order, with the structure held.", "Cooled in UppASD, the model ends in a spiral or canted state, 1.6 meV per spin below this order. That gain is 6.1% of the cooled state's energy. In that state the Cu–Cu pairs at 9.80 Å that are parallel in this order have a mean cosine of +0.09, and the Cu–Cu pairs at 10.96 Å that are parallel in this order have a mean cosine of −0.25.", "In a classical Monte Carlo (UppASD) the cooled state orders at 33 K, against 201 K in mean field. Since that state isn't the collinear order that was calculated, neither of its temperatures is given as a value. Couplings from small turns may not hold so far from the calculated order, so they suggest only that turning some spins would lower it. In one direction its order has next to no stiffness, since its layers or chains are hardly coupled or since couplings cancel, and a lone layer or chain of such spins never quite orders. So the Monte Carlo's figure is only an estimate: the temperature at which the order spreads across the finite sample that was simulated, or across one of its layers. Whether and where the real crystal orders would depend on its anisotropy and on quantum fluctuations, which are left out.", "The response is on a k-mesh of 288 points, with a smearing of 0.1 eV.", "A metal's distant couplings converge slowly. In our test on 142 metals of up to 16 atoms, by the force theorem, a k-mesh 1.5 times as fine, with the couplings faded out by 36 Å, changed the mean-field temperature by a median 1%. It changed those stiffnesses and magnon speeds that we would give as values by a median 3%, and one in ten by over 14%, and it reversed the order's stability against small turns in 9 of the metals.", "The remaining notes are on the crystal's structure and ground state.", "The crystal comes out as a metal with its U, which suits insulators: a U favours moments, and an order of charges or orbitals that would open a gap can be missed."]}, "run_times": {"this_property": ["r²SCAN single point (12 atoms, 64 k-points, spin-polarised, light settings): 56 s on 4 vCPUs (Intel Xeon).", "r²SCAN single point with exchange couplings (12 atoms, 288 k-points, spin-polarised): 9.8 min on 8 vCPUs (Intel Xeon).", "UppASD, classical Heisenberg Monte Carlo temperature scan with the model's ground state (2 spins and 362 couplings per cell, supercells of some thousands of spins): 3.4 min on 2 vCPUs (AMD EPYC).", "UppASD, classical Heisenberg Monte Carlo temperature scan with the model's ground state, repeated with runs 16 times as long (2 spins and 362 couplings per cell, supercells of some thousands of spins): 9.0 min on 16 vCPUs (AMD EPYC).", "Together these used 3.9 vCPU-hours."]}}